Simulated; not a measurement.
{"material": "amorphous SiO₂/largely crystalline HfO₂ with an oxide layer of 50% Al and 50% Tc", "family": "dipole layers between amorphous silica and largely crystalline hafnia", "design": {"dopant": "Tc", "codopant": "Al", "share": 50}, "added_cations_1e14_per_cm2": {"Al": 3.63, "Tc": 3.63}, "method": "Learned potentials made this structure. NEP89 quenched the two films, and PET-MAD relaxed them, and then, with every mass set to 25 u, melted the middle of the stack at 5000 K, held it at 3200 K for 4.5 ps, cooled it to 1400 K in 9 ps and then to 100 K, and relaxed it. r²SCAN at 500 eV (PAW, Γ point, dipole correction) then relaxed it for up to 12 steps, towards 0.12 eV/Å. Atoms tagged 0 stayed where the potentials put them, and those tagged 2 moved as one body. The undoped stacks' and crystalline oxides' values were calculated beforehand in the DFT code, with the same PAW files. A threshold shift is the vacuum step of a blank, which is the same stack with a layer of HfO₂, less this stack's. In trials with Tc alone, no chain of bonds joined the silica to the hafnia in 8 of 11 cells. The shift of such a cell is that of two separate faces with the oxide between them, and not of a bonded gate stack.", "check_against_measurements": "This method missed its check: for six elements, differences between mean shifts were 0.32 V off, where 0.25 was allowed and predicting no change gives 0.44. That supports a large change's direction, and not its size. The other quantities are unchecked. Measured with Al alone, in other stacks: +40 mV for each 10¹⁴/cm² (Suarez-Segovia et al., IEEE Electron Device Letters), and +0.12 V for 0.56 nm of its oxide (Zheng et al., IEEE Transactions on Electron Devices, 2022). No measured shift was compared for Tc.", "limits": "There is no silicon channel, gate metal or fixed charge, and the layer was put at the interface by hand. The potentials have no explicit long-range electrostatics. PET-MAD's energies favour large dipoles more than r²SCAN's do, so it probably exaggerates differences between layers. The slab's free faces can set its gap. The melt's height is fixed by an assumed volume for each oxide, which the added thickness mostly repeats.", "note": "This is one small glass. Its step scatters from glass to glass by 0.6 to 1.2 V, depending on the layer, so only the mean of many is a prediction. A state's shares are as the DFT code divides it among the atoms, and another division would give other shares.", "zero_of_the_shifts": "The blank only adds HfO₂ to HfO₂, which should shift nothing, yet its vacuum step lies 0.26 ± 0.05 V from that of the stack with no layer, for an unknown cause. So the zero of these shifts is unsure by about that much, and those from the blank were mostly more negative than the measured ones.", "r2SCAN": {"vacuum_step_hafnia_less_silica_eV": -1.443, "slab_gap_eV": 1.003, "highest_filled_state_shares": {"O": 0.96, "Si": 0.0, "Hf": 0.04, "Al": 0.0, "Tc": 0.0}, "lowest_empty_state_shares": {"O": 0.5, "Si": 0.0, "Hf": 0.02, "Al": 0.0, "Tc": 0.47}, "threshold_shift_V": -0.141, "largest_force_left_eV_per_angstrom": 0.28, "dopants": {"Al": {"effective_coordination_number": 4.14, "oxygen_bond_angstrom": 1.784, "share_of_its_oxygens_on_Si": 0.12, "share_of_its_oxygens_on_Hf": 0.75}, "Tc": {"effective_coordination_number": 4.01, "oxygen_bond_angstrom": 1.732, "share_of_its_oxygens_on_Si": 0.18, "share_of_its_oxygens_on_Hf": 0.29}}, "Si_O_Si_bridges": 45, "oxygens_on_one_Si": 6, "O_O_bonds": 0}, "structure_from_the_learned_potentials": {"cell_angstrom": [10.5, 10.5, 30.0], "elements": "O O Si O O O O Si O O O Si O O O Si O Si Si O O O O O O O Si O Si Si O O O Si O O Si O Si O Si O O O O Si O O Si O Si O O O O Si O O Si O O Si Si O O Si Si O Si Si O O O Hf O Hf O Hf Hf Hf Hf Hf O O O O O Hf O O O O O O O Hf O Hf O Hf O Hf O O Hf O Hf O Hf O O O Hf O O O O Hf O O O O O Hf O Hf Hf O O O Hf O Hf O O O O Hf O Hf O O O O O O O Al O O O O O O Tc O Al O O Tc O Tc Al Al O O O Tc O O O O", "tags": "0111011001111001111101001101100101010000011001100000110001111011000011011112221212222212111212112221222111221211112221221212112112111111222221211111111111111111111111111111", "positions_angstrom": [[8.967, 6.445, 8.043], [8.008, 6.536, 12.717], [0.936, 1.693, 14.365], [3.575, 4.746, 9.054], [9.405, 0.626, 7.929], [10.049, 4.474, 16.113], [9.524, 4.956, 10.251], [9.169, 3.607, 6.174], [5.308, 5.463, 5.215], [2.084, 1.33, 15.506], [7.882, 9.183, 12.045], [7.473, 7.684, 11.659], [3.471, 7.685, 11.324], [7.286, 8.563, 7.807], [1.901, 3.538, 7.456], [0.401, 10.265, 12.21], [7.939, 0.132, 9.851], [1.981, 4.326, 8.878], [9.456, 10.373, 9.368], [2.67, 9.326, 9.365], [4.008, 9.13, 7.296], [0.888, 5.032, 12.332], [6.119, 5.39, 7.648], [0.86, 5.498, 8.716], [3.45, 0.148, 11.262], [5.85, 0.165, 11.198], [3.455, 10.267, 8.291], [7.171, 3.242, 10.459], [2.803, 9.152, 10.969], [6.698, 5.622, 6.096], [3.082, 10.198, 5.134], [10.33, 0.243, 10.709], [2.336, 0.606, 7.467], [7.422, 0.078, 11.366], [7.866, 4.524, 5.749], [9.972, 9.736, 13.414], [9.377, 0.523, 6.302], [7.292, 7.122, 5.74], [1.704, 3.716, 5.853], [3.676, 7.601, 5.0], [1.979, 0.696, 5.873], [1.442, 9.092, 11.809], [5.88, 7.627, 11.877], [3.804, 6.419, 7.18], [4.608, 0.813, 8.814], [5.823, 3.721, 11.33], [3.596, 7.868, 15.448], [8.884, 2.026, 5.85], [8.414, 7.812, 8.717], [9.402, 3.874, 7.759], [4.685, 5.792, 8.371], [0.396, 0.261, 5.725], [1.325, 3.547, 10.188], [1.182, 1.014, 12.923], [2.661, 4.949, 5.291], [9.754, 5.168, 8.664], [0.123, 4.007, 5.492], [0.94, 3.283, 14.112], [7.999, 2.867, 11.862], [5.019, 6.965, 9.411], [7.818, 7.342, 10.146], [7.172, 8.71, 6.173], [0.14, 4.194, 11.201], [4.718, 2.553, 10.977], [8.358, 9.813, 5.804], [4.127, 9.036, 5.679], [3.829, 6.07, 5.597], [2.122, 2.226, 5.297], [4.808, 6.813, 11.001], [4.646, 0.984, 10.522], [5.762, 9.239, 5.507], [9.666, 8.798, 9.013], [0.355, 4.219, 21.363], [9.444, 9.61, 15.348], [7.325, 4.284, 21.112], [3.791, 9.372, 23.465], [0.289, 5.491, 24.945], [2.038, 1.536, 24.568], [0.053, 8.373, 19.363], [7.286, 4.128, 23.475], [1.436, 0.723, 17.605], [2.039, 6.788, 24.573], [9.029, 5.539, 22.993], [7.291, 7.936, 25.0], [9.027, 0.288, 22.982], [0.289, 7.934, 24.996], [3.82, 1.183, 20.184], [0.288, 4.125, 23.47], [7.287, 9.875, 21.331], [5.952, 5.62, 19.533], [9.112, 9.934, 19.03], [5.542, 8.258, 23.184], [3.753, 9.431, 21.341], [2.038, 5.538, 22.99], [0.75, 7.158, 20.691], [10.478, 3.341, 19.556], [7.286, 2.683, 24.997], [7.288, 9.374, 23.465], [9.035, 3.012, 23.181], [7.934, 5.964, 19.711], [9.038, 8.258, 23.181], [0.288, 9.373, 23.466], [7.283, 0.241, 24.939], [0.226, 9.842, 21.292], [1.87, 5.639, 20.886], [9.257, 4.821, 18.826], [9.034, 1.538, 24.567], [5.537, 3.012, 23.184], [9.396, 6.17, 16.765], [5.54, 5.54, 22.991], [9.109, 2.147, 20.316], [6.686, 7.978, 14.714], [7.402, 8.898, 18.48], [5.748, 8.429, 19.703], [3.79, 0.238, 24.938], [2.04, 3.009, 23.178], [0.289, 2.682, 24.99], [8.982, 0.327, 20.873], [5.536, 0.289, 22.98], [3.789, 7.933, 24.995], [3.317, 9.954, 17.211], [2.039, 8.259, 23.181], [8.585, 7.762, 20.055], [5.54, 6.787, 24.578], [5.744, 8.635, 16.96], [6.657, 1.245, 17.01], [5.537, 1.534, 24.568], [1.984, 4.215, 19.393], [7.739, 6.92, 17.862], [0.281, 0.241, 24.938], [5.427, 10.382, 20.657], [0.084, 2.231, 17.697], [2.163, 0.086, 20.837], [1.612, 9.723, 19.086], [6.767, 3.617, 12.725], [7.811, 10.091, 16.565], [7.286, 5.492, 24.955], [9.038, 6.789, 24.577], [3.786, 2.681, 24.997], [3.789, 4.125, 23.472], [2.036, 0.286, 22.985], [7.943, 2.564, 16.622], [3.789, 5.491, 24.947], [3.635, 6.43, 20.867], [6.345, 0.243, 18.791], [5.228, 5.22, 11.179], [3.03, 2.2, 17.739], [9.614, 2.807, 16.293], [6.284, 1.903, 20.873], [3.166, 3.832, 15.183], [0.389, 9.896, 16.61], [1.427, 1.739, 19.846], [0.192, 7.146, 17.893], [7.616, 5.474, 15.466], [4.046, 8.42, 16.953], [7.957, 1.291, 12.27], [3.517, 2.326, 16.04], [6.148, 3.092, 18.565], [3.378, 4.386, 12.629], [6.901, 6.394, 14.216], [9.988, 1.478, 15.084], [5.984, 3.48, 20.215], [4.786, 6.93, 19.733], [2.969, 2.683, 19.443], [3.726, 7.228, 18.218], [5.37, 5.767, 13.988], [5.097, 1.635, 15.944], [2.205, 4.6, 13.801], [9.356, 7.674, 15.472], [9.575, 3.177, 11.939], [4.266, 3.676, 20.601], [2.06, 6.16, 14.369]]}, "structure_after_r2SCAN": {"cell_angstrom": [10.5, 10.5, 30.0], "elements": "O O Si O O O O Si O O O Si O O O Si O Si Si O O O O O O O Si O Si Si O O O Si O O Si O Si O Si O O O O Si O O Si O Si O O O O Si O O Si O O Si Si O O Si Si O Si Si O O O Hf O Hf O Hf Hf Hf Hf Hf O O O O O Hf O O O O O O O Hf O Hf O Hf O Hf O O Hf O Hf O Hf O O O Hf O O O O Hf O O O O O Hf O Hf Hf O O O Hf O Hf O O O O Hf O Hf O O O O O O O Al O O O O O O Tc O Al O O Tc O Tc Al Al O O O Tc O O O O", "tags": "0111011001111001111101001101100101010000011001100000110001111011000011011112221212222212111212112221222111221211112221221212112112111111222221211111111111111111111111111111", "positions_angstrom": [[8.967, 6.445, 8.043], [8.092, 6.491, 12.709], [1.195, 2.035, 13.974], [3.574, 4.732, 9.038], [9.405, 0.626, 7.929], [10.321, 4.869, 15.652], [9.509, 4.959, 10.246], [9.169, 3.607, 6.174], [5.308, 5.463, 5.215], [2.29, 1.79, 15.19], [7.756, 9.115, 12.161], [7.441, 7.615, 11.682], [3.54, 7.767, 11.295], [7.286, 8.563, 7.807], [1.901, 3.538, 7.456], [0.525, 10.395, 12.023], [8.052, 0.006, 9.93], [1.988, 4.336, 8.873], [9.529, 10.342, 9.326], [2.65, 9.344, 9.346], [4.008, 9.13, 7.296], [0.825, 5.423, 12.182], [6.119, 5.39, 7.648], [0.86, 5.498, 8.716], [3.508, 0.132, 11.251], [5.913, 0.154, 11.159], [3.455, 10.267, 8.291], [7.276, 3.114, 10.435], [2.836, 9.165, 10.936], [6.698, 5.622, 6.096], [3.082, 10.198, 5.134], [10.512, 0.35, 10.518], [2.336, 0.606, 7.467], [7.468, 0.018, 11.412], [7.866, 4.524, 5.749], [9.953, 10.02, 13.141], [9.377, 0.523, 6.302], [7.292, 7.122, 5.74], [1.704, 3.716, 5.853], [3.676, 7.601, 5.0], [1.979, 0.696, 5.873], [1.458, 9.109, 11.753], [5.876, 7.366, 12.011], [3.804, 6.419, 7.18], [4.608, 0.813, 8.814], [5.93, 3.622, 11.292], [3.801, 8.115, 15.047], [8.884, 2.026, 5.85], [8.414, 7.812, 8.717], [9.402, 3.874, 7.759], [4.685, 5.792, 8.371], [0.396, 0.261, 5.725], [1.367, 3.625, 10.247], [1.405, 1.066, 12.714], [2.661, 4.949, 5.291], [9.754, 5.168, 8.664], [0.123, 4.007, 5.492], [1.457, 3.485, 13.337], [8.1, 2.814, 11.854], [4.997, 6.879, 9.502], [7.787, 7.391, 10.151], [7.172, 8.71, 6.173], [0.168, 4.286, 11.206], [4.774, 2.506, 10.996], [8.358, 9.813, 5.804], [4.127, 9.036, 5.679], [3.829, 6.07, 5.597], [2.122, 2.226, 5.297], [4.732, 6.654, 11.101], [4.695, 0.956, 10.506], [5.762, 9.239, 5.507], [9.706, 8.763, 8.985], [0.454, 4.726, 20.973], [9.518, 10.005, 15.069], [7.495, 4.76, 20.712], [3.906, 9.852, 23.088], [0.405, 5.971, 24.568], [2.154, 2.015, 24.191], [0.21, 8.857, 18.976], [7.402, 4.608, 23.098], [1.596, 1.17, 17.213], [2.155, 7.268, 24.196], [9.145, 6.018, 22.616], [7.407, 8.416, 24.622], [9.142, 0.767, 22.604], [0.404, 8.413, 24.618], [3.962, 1.671, 19.846], [0.404, 4.605, 23.093], [7.403, 10.351, 20.947], [6.102, 6.076, 19.172], [9.243, 10.392, 18.653], [5.657, 8.737, 22.807], [3.87, 9.908, 20.964], [2.153, 6.017, 22.612], [0.931, 7.673, 20.32], [10.623, 3.804, 19.192], [7.402, 3.163, 24.62], [7.404, 9.854, 23.088], [9.151, 3.491, 22.804], [8.106, 6.446, 19.317], [9.153, 8.738, 22.804], [0.403, 9.853, 23.089], [7.399, 0.721, 24.562], [0.354, 10.306, 20.914], [1.995, 6.123, 20.513], [9.419, 5.292, 18.398], [9.15, 2.017, 24.19], [5.652, 3.491, 22.806], [9.634, 6.547, 16.435], [5.656, 6.02, 22.614], [9.259, 2.598, 19.939], [6.573, 7.867, 14.635], [7.53, 9.369, 18.112], [5.872, 8.888, 19.336], [3.906, 0.718, 24.561], [2.156, 3.488, 22.801], [0.404, 3.161, 24.613], [9.108, 0.779, 20.497], [5.651, 0.768, 22.602], [3.905, 8.412, 24.618], [3.348, 10.292, 16.707], [2.154, 8.738, 22.804], [8.751, 8.224, 19.706], [5.656, 7.267, 24.2], [5.815, 9.138, 16.634], [6.768, 1.743, 16.65], [5.652, 2.014, 24.191], [2.118, 4.696, 19.023], [7.906, 7.403, 17.507], [0.396, 0.72, 24.561], [5.544, 10.853, 20.286], [0.262, 2.687, 17.346], [2.285, 0.577, 20.482], [1.767, 10.218, 18.72], [6.866, 3.554, 12.695], [7.878, 10.522, 16.229], [7.401, 5.971, 24.578], [9.153, 7.268, 24.2], [3.901, 3.16, 24.62], [3.904, 4.604, 23.095], [2.151, 0.765, 22.608], [8.167, 2.935, 16.266], [3.904, 5.97, 24.57], [3.785, 6.855, 20.5], [6.47, 0.734, 18.433], [5.293, 5.069, 11.126], [3.197, 2.666, 17.403], [9.823, 3.226, 15.915], [6.426, 2.417, 20.464], [3.128, 4.41, 14.911], [0.496, 10.344, 16.28], [1.577, 2.246, 19.543], [0.395, 7.582, 17.55], [7.827, 5.617, 15.469], [4.148, 8.788, 16.531], [8.045, 1.246, 12.281], [3.648, 2.868, 15.708], [6.316, 3.59, 18.151], [3.45, 5.684, 12.587], [6.939, 6.306, 14.181], [10.238, 1.967, 14.694], [6.141, 3.982, 19.802], [4.928, 7.388, 19.376], [3.112, 3.168, 19.093], [3.864, 7.66, 17.86], [5.518, 5.438, 14.116], [5.241, 2.222, 15.564], [2.156, 5.24, 13.593], [9.424, 8.086, 15.218], [9.652, 3.23, 11.97], [4.414, 4.147, 20.153], [1.637, 6.594, 14.411]]}, "run_times": ["melt and quench of 2 cells with the learned potential PET-MAD, 64 runs (172 atoms): 3,551 to 6,414 s each on 4 vCPUs (AMD EPYC, Intel Xeon).", "r²SCAN relaxation, 128 runs (172 atoms): 168 to 1,793 s each on 16 vCPUs (AMD EPYC, Intel Xeon).", "HSE06 single point, 2 runs (172 atoms): 1,101 to 1,253 s each on 16 vCPUs (AMD EPYC, Intel Xeon)."]}